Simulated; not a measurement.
{"formula": "Ba3FeRhO6", "space_group": "R-3c", "property": "phonon spectrum", "method": {"name": "harmonic phonons by finite displacements in r²SCAN+U", "program": "The DFT code for the forces and phonopy 4.13 for the interpolation, with our own scripts for the force constants and sums", "known_error": "In our tests of r²SCAN on magnetic insulators, mostly with a U, the highest optical frequency at Γ, without any longitudinal shift, was typically 1% from the measured one and at worst 35% (17 crystals), and the entropy, which lacks the spins' part, up to 22% too low (4)."}, "notes": ["The force constants are from frozen waves at 6 distinct wavevectors, on a superlattice that is at least 13 Å across.", "Its magnetic state has less symmetry than its space group, as has any distortion that comes with it, which can split modes, and where it makes two kinds of one named point, the softer is listed.", "The LO–TO splitting is from Born charges and ε∞ found by perturbation theory with PBEsol+U, on the crystal as relaxed in PBEsol+U, with a U of 3.5 eV on Fe, so the longitudinal modes and the highest frequency are less sure than the rest.", "The sums over the modes are given whether or not the crystal survives to each temperature, and leave out anharmonicity, thermal expansion and the spins' part.", "An instability between the calculated wavevectors could be missed, as could a weak one to a uniform strain.", "The Debye temperature is that of a Debye spectrum with the same mean frequency, and can lie far from the usual one, which rests on the sound waves.", "The dispersion's lines are in the reciprocal axes of the conventional cell, and run from Γ up to the wave that doubles the primitive cell. A point with * is interpolated, which is least sure for the lowest branches, and can make a real mode imaginary. At ζ = 0 the longitudinal modes have their shift for that direction. The moments make some equivalent directions unlike. Each line is only one of those, and its indices don't say which.", "Wavevectors q are in the reciprocal axes of the conventional cell.", "The remaining notes are on the crystal's structure and ground state.", "In our tests on oxides, the gap in r²SCAN with a U missed measured ones by 0.5 eV on average, and was about as often too wide as too narrow.", "r²SCAN+U can choose the wrong magnetic order, or give one to a crystal that really has none."], "structure": {"cell": {"a": 10.123, "c": 11.187}, "sites": [["Ba", "18e", 0.3691, 0, 0.25], ["Fe", "6a", 0, 0, 0.25], ["Rh", "6b", 0, 0, 0], ["O", "36f", 0.0187, 0.1611, 0.3774]], "relaxed_in": "r²SCAN+U (U = 2.5 eV on Fe)", "starting_structure": "a guess, made by putting other elements into another crystal's structure, and relaxing or resizing it with learned potentials"}, "values": {"has_imaginary_modes": false, "highest_frequency_cm-1": 591, "optical_frequencies_at_gamma_cm-1": [81, 89, 89, 92, 92, 93, 93, 105, 113, 113, 124, 128, 128, 138, 141, 141, 154, 154, 160, 160, 186, 186, 209, 212, 212, 212, 218, 218, 228, 233, 251, 269, 275, 285, 285, 286, 286, 342, 342, 346, 346, 349, 366, 366, 374, 374, 384, 388, 388, 450, 471, 471, 474, 491, 508, 508, 512, 523, 523, 543, 543, 552, 585], "frequencies_at_zone_boundary_cm-1": {"q = (1/2, 0, 1/2)": [60, 60, 70, 70, 88, 88, 93, 93, 104, 104, 107, 107, 115, 115, 124, 124, 138, 138, 148, 148, 160, 160, 173, 173, 188, 188, 189, 189, 206, 206, 246, 246, 253, 253, 272, 272, 283, 283, 314, 314, 327, 327, 350, 350, 362, 362, 377, 377, 386, 386, 394, 394, 468, 468, 483, 483, 487, 487, 510, 510, 534, 534, 562, 562, 573, 573], "q = (0, 1/2, 1)": [65, 68, 78, 80, 83, 89, 92, 92, 95, 101, 102, 106, 112, 122, 123, 125, 128, 131, 154, 154, 160, 169, 169, 175, 186, 190, 198, 208, 210, 220, 223, 226, 230, 256, 261, 272, 287, 288, 292, 298, 323, 344, 345, 349, 365, 365, 381, 386, 389, 393, 394, 397, 454, 473, 474, 480, 483, 502, 504, 519, 540, 546, 548, 554, 568, 591], "q = (0, 0, 3/2)": [81, 81, 81, 81, 85, 85, 102, 102, 102, 102, 113, 113, 113, 113, 127, 127, 136, 136, 157, 157, 159, 159, 159, 159, 187, 187, 187, 187, 191, 191, 240, 240, 240, 240, 272, 272, 287, 287, 325, 325, 325, 325, 354, 354, 354, 354, 367, 367, 389, 389, 389, 389, 467, 467, 493, 493, 493, 493, 511, 511, 548, 548, 548, 548, 576, 576]}, "dispersion_cm-1": {"(ζ, 0, 0)": {"ζ = 0": [0, 0, 0, 81, 89, 89, 92, 92, 93, 93, 105, 113, 113, 124, 128, 128, 138, 141, 141, 154, 157, 160, 186, 186, 209, 210, 212, 212, 212, 218, 225, 228, 233, 251, 269, 275, 285, 286, 286, 286, 342, 346, 346, 349, 359, 366, 366, 374, 374, 384, 388, 405, 450, 471, 473, 474, 491, 508, 508, 512, 523, 543, 543, 552, 579, 585], "ζ = 3/4*": [60, 69, 74, 75, 80, 89, 94, 96, 97, 100, 108, 112, 117, 118, 123, 126, 129, 135, 140, 156, 158, 162, 176, 184, 191, 193, 195, 198, 206, 220, 222, 226, 231, 257, 266, 273, 275, 286, 296, 297, 331, 334, 350, 352, 367, 370, 379, 384, 388, 390, 393, 397, 453, 475, 475, 480, 482, 502, 503, 526, 539, 541, 549, 554, 568, 590], "ζ = 3/2": [65, 68, 78, 80, 83, 89, 92, 92, 95, 101, 102, 106, 112, 122, 123, 125, 128, 131, 154, 154, 160, 169, 169, 175, 186, 190, 198, 208, 210, 220, 223, 226, 230, 256, 261, 272, 287, 288, 292, 298, 323, 344, 345, 349, 365, 365, 381, 386, 389, 393, 394, 397, 454, 473, 474, 480, 483, 502, 504, 519, 540, 546, 548, 554, 568, 591]}, "(ζ, ζ, 0)": {"ζ = 0": [0, 0, 0, 81, 89, 89, 92, 92, 93, 93, 105, 113, 113, 124, 128, 128, 138, 141, 141, 154, 157, 160, 186, 186, 209, 210, 212, 212, 212, 218, 225, 228, 233, 251, 269, 275, 285, 286, 286, 286, 342, 346, 346, 349, 359, 366, 366, 374, 374, 384, 388, 405, 450, 471, 473, 474, 491, 508, 508, 512, 523, 543, 543, 552, 579, 585], "ζ = 1/3*": [47, 61, 74, 82, 86, 88, 91, 100, 100, 101, 103, 107, 113, 118, 123, 125, 128, 130, 136, 153, 159, 167, 180, 188, 193, 193, 199, 209, 211, 219, 223, 227, 231, 256, 264, 272, 282, 287, 289, 304, 328, 342, 345, 349, 363, 365, 377, 380, 385, 390, 394, 398, 453, 473, 474, 480, 483, 504, 505, 519, 531, 545, 548, 553, 574, 590], "ζ = 1/2": [65, 68, 78, 80, 83, 89, 92, 92, 95, 101, 102, 106, 112, 122, 123, 125, 128, 131, 154, 154, 160, 169, 169, 175, 186, 190, 198, 208, 210, 220, 223, 226, 230, 256, 261, 272, 287, 288, 292, 298, 323, 344, 345, 349, 365, 365, 381, 386, 389, 393, 394, 397, 454, 473, 474, 480, 483, 502, 504, 519, 540, 546, 548, 554, 568, 591]}, "(0, 0, ζ)": {"ζ = 0": [0, 0, 0, 81, 89, 89, 92, 92, 93, 93, 113, 113, 114, 124, 128, 128, 138, 141, 141, 154, 154, 160, 160, 186, 186, 209, 212, 212, 212, 218, 218, 228, 233, 267, 275, 285, 285, 286, 286, 323, 342, 342, 346, 346, 349, 366, 366, 374, 374, 388, 388, 425, 450, 471, 471, 491, 508, 508, 512, 523, 523, 526, 543, 543, 552, 585], "ζ = 3/4*": [51, 51, 77, 77, 79, 92, 92, 98, 100, 102, 104, 104, 114, 119, 128, 128, 137, 137, 158, 158, 160, 160, 163, 184, 184, 185, 191, 192, 192, 208, 230, 230, 265, 267, 267, 267, 270, 288, 301, 301, 325, 325, 357, 357, 374, 374, 379, 379, 382, 391, 391, 404, 458, 473, 479, 479, 486, 494, 494, 533, 533, 544, 555, 555, 559, 585], "ζ = 3/2": [81, 81, 81, 81, 85, 85, 102, 102, 102, 102, 113, 113, 113, 113, 127, 127, 136, 136, 157, 157, 159, 159, 159, 159, 187, 187, 187, 187, 191, 191, 240, 240, 240, 240, 272, 272, 287, 287, 325, 325, 325, 325, 354, 354, 354, 354, 367, 367, 389, 389, 389, 389, 467, 467, 493, 493, 493, 493, 511, 511, 548, 548, 548, 548, 576, 576]}}, "density_of_states": {"bin_width_cm-1": 40, "percent_of_modes": [0, 5, 16, 10, 11, 6, 7, 5, 7, 11, 0, 5, 7, 6, 4]}, "mean_frequency_cm-1": 277, "mean_frequency_by_element_cm-1": {"Ba": 111, "Fe": 226, "Rh": 247, "O": 373}, "debye_temperature_of_the_mean_frequency_K": 531, "widest_gap_cm-1": 25, "branch_groups": [{"branches": 52, "range_cm-1": [0, 425], "kinetic_energy_percent": {"O": 45, "Ba": 35, "Fe": 11}}, {"branches": 14, "range_cm-1": [450, 591], "kinetic_energy_percent": {"O": 92}}], "zero_point_energy_meV_per_atom": 51.5, "vibrational_free_energy_meV_per_atom": {"50 K": 51, "100 K": 49, "200 K": 36, "298 K": 15, "600 K": -89, "1000 K": -285}, "vibrational_entropy_J_per_K_mol_atoms": {"50 K": 2.1, "100 K": 7.1, "200 K": 16.9, "298 K": 24.7, "600 K": 40.5, "1000 K": 52.9}, "isochoric_heat_capacity_J_per_K_mol_atoms": {"50 K": 4.5, "100 K": 10.5, "200 K": 17.7, "298 K": 21.0, "600 K": 23.8, "1000 K": 24.5}, "isochoric_specific_heat_at_298_K_J_per_g_K": 0.346, "mean_on_site_force_constant_N_per_m": {"Ba": 114, "Fe": 189, "Rh": 486, "O": 147}, "rms_displacement_along_one_axis_at_298_K_Å": {"Ba": 0.079, "Fe": 0.07, "Rh": 0.06, "O": 0.086}, "rms_displacement_along_one_axis_at_0_K_Å": {"Ba": 0.035, "Fe": 0.04, "Rh": 0.03, "O": 0.058}, "rms_displacement_by_axis_at_298_K_Å": {"Ba": {"c": 0.083, "perpendicular to c": 0.077}, "Fe": {"c": 0.07, "perpendicular to c": 0.07}, "Rh": {"c": 0.057, "perpendicular to c": 0.061}, "O": {"c": 0.085, "perpendicular to c": 0.087}}}, "ground_state": {"method": "r²SCAN+U", "program": "dft", "energy_above_hull_meV_per_atom": 0, "magnetic_order": "antiferromagnetic"}, "notes_on_the_results": {"notes": ["The optical frequencies at Γ are without the shift of the longitudinal modes, which takes none above the highest.", "The zone's boundary is listed only where a wave doubles the cell. The softest mode there has 74% of its kinetic energy on Ba and 10% on O, and moves the atoms mostly perpendicular to c. Ba moves furthest.", "The forces are those of its calculated antiferromagnetic order at 0 K."]}, "run_times": {"this_property": ["r²SCAN+U single point, 161 runs (spin-polarised): from 41 s (44 atoms, 48 k-points) to 9.1 min (88 atoms, 24 k-points) on 16 vCPUs, summing to 11 h.", "PBEsol+U single point, 2 runs (44 atoms, spin-polarised): 18 s (16 k-points) and 47 s (60 k-points) on 16 vCPUs (Intel Xeon).", "PBEsol+U relaxation (44 atoms, 16 k-points, spin-polarised, 6 steps): 47 s on 16 vCPUs (Intel Xeon).", "PBEsol+U single point with band energies, 2 runs (44 atoms, 60 k-points, spin-polarised): 48 s (bands at 15 k-points) and 89 s (bands at 68 k-points) on 16 vCPUs (Intel Xeon).", "PBEsol+U DFPT permittivity and Born charges with their ground state (44 atoms, 45 k-points, further k-points of its own for the field's response, spin-polarised): 8.0 min on 16 vCPUs (Intel Xeon).", "phonopy, phonon spectrum and thermal properties from given force constants (22 atoms): 16 s on 4 vCPUs (Intel Xeon).", "phonopy, phonon density of states from given force constants (22 atoms): 5 s on 4 vCPUs (Intel Xeon).", "phonopy, phonon dispersion from given force constants (22 atoms): 2 s on 4 vCPUs (Intel Xeon).", "Together these used 184 vCPU-hours."]}}